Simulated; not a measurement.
{"formula": "CaMgVF6", "space_group": "P-31c", "property": "magnetic ground state among collinear orders", "method": {"name": "r²SCAN+U (U = 1 eV on V)", "program": "dft", "known_error": "On oxides and halides with a U in our tests, it told rightly whether a magnet has a net moment or is an antiferromagnet in 158 of 184, missed measured ordered moments by 0.3 μB on average, and gave an order to 10 of 11 that really have none. Its competing phases and elements may have used one too. Put on one zero, their energies agreed within 0.13 meV per atom in nine of ten, but about one magnetic run in fifty ended in another state."}, "notes": ["The moments are spins alone, and a site's is that within a sphere whose radius is about 0.4 of its atom's shortest bond.", "In our tests on five chlorides and bromides, the gap in r²SCAN with a U was up to 1.5 eV too narrow. We have tested no fluoride, whose gap may be several eV too narrow."], "caution": "Some of these results are doubtful; see the notes after them.", "values": {"magnetic_order": "ferromagnetic", "kind_of_order_is_decided_in_this_method": false, "net_moment_μB_per_formula_unit": 3.0, "magnetisation_T": 0.3, "site_moments_μB": {"V": 2.28}, "list_of_orders": [{"order": "spins opposed in 2/3 of the V–V pairs at 5.30 Å and 2/3 at 5.71 Å", "energy_meV_per_magnetic_atom": -0.2}, {"order": "spins opposed in 2/3 of the V–V pairs at 5.30 Å and half at 5.71 Å", "energy_meV_per_magnetic_atom": -0.2}, {"order": "spins opposed in 2/3 of the V–V pairs at 5.30 Å and 1/3 at 5.71 Å", "energy_meV_per_magnetic_atom": -0.1}, {"order": "spins opposed in none of the V–V pairs at 5.30 Å and all at 5.71 Å", "energy_meV_per_magnetic_atom": -0.1}, {"order": "parallel spins", "energy_meV_per_magnetic_atom": 0}]}, "structure": {"cell": {"a": 5.296, "c": 9.635}, "sites": [["Ca", "2b", 0, 0, 0], ["Mg", "2c", "1/3", "2/3", 0.25], ["V", "2d", "2/3", "1/3", 0.25], ["F", "12i", 0.0139, 0.3563, 0.1379]], "relaxed_in": "r²SCAN+U (U = 1 eV on V)", "starting_structure": "a calculated one from the Alexandria database"}, "ground_state": {"method": "r²SCAN+U", "program": "dft", "energy_above_hull_meV_per_atom": 31}, "notes_on_the_results": {"notes": ["By their coarse meshes of k-points, the list's energies can be several meV off.", "The lowest orders that were compared lie within 1 meV per magnetic atom of each other, so in this method the crystal would order only below about 10 K, if at all, unless other pairs of spins couple more strongly.", "The magnetic order is undecided, since the lowest states are too close to rank with confidence. One of them has opposed spins and no net moment, and the values are for another.", "No state is clearly lower than this one, of those found from seven collinear starts. The list's distances and energies, per V, are from rougher runs with fewer k-points, on the structure relaxed from parallel spins. With the two compared states relaxed and with the full k-points, the lowest of them lies 0.1 meV per V below this state, which is too little to count. The gap depends on the order: in r²SCAN+U and on the same k-points, another state, with opposed spins and no net moment, has a gap that is 0.13 eV wider. The list leaves out further states, from 0.0 up."]}}